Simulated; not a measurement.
{"formula": "K4Nb2S11", "space_group": "Pca2_1", "property": "the gap and the moments in a hybrid functional", "method": {"name": "a hybrid functional, starting from the crystal as relaxed in r²SCAN+rVV10", "program": "dft", "settings": {"hybrid": "r2SCAN0"}, "run_in": "r²SCAN0", "as_run": ["The DFT code calculated the crystal as relaxed in r²SCAN+rVV10, with no atom moved, in r²SCAN0, which has 25% exact exchange at every range, with the rest of exchange and correlation from r²SCAN."], "in_general": "Bands and any moments are made self-consistent in the hybrid from the ground state's magnetic order, with atoms held and without spin–orbit coupling. The less a crystal screens, the more exact exchange it needs. In our tests against 125 nonmagnetic solids' measured gaps, HSE06 was mostly nearer where PBE0 gave under 5 eV, which averaged 0.5 too wide. PBE0 was nearer above. Beyond 6.5 eV both fell short. The DFT code gives the levels and the moments, and our own scripts find the band edges among them."}, "notes": ["The DFT code calculated the crystal as relaxed in r²SCAN+rVV10, with no atom moved, in r²SCAN0, which has 25% exact exchange at every range, with the rest of exchange and correlation from r²SCAN."], "values": {"band_gap_by_r²SCAN0_in_eV": 3.18}, "structure": {"cell": {"a": 13.093, "b": 7.417, "c": 17.83}, "sites": [["K", "4a", 0.038, 0.2102, 0], ["K", "4a", 0.0853, 0.1824, 0.2973], ["K", "4a", 0.2121, 0.8024, 0.1504], ["K", "4a", 0.226, 0.6494, 0.8983], ["Nb", "4a", 0.0635, 0.259, 0.7453], ["Nb", "4a", 0.1211, 0.2046, 0.5562], ["S", "4a", 0.0192, 0.4737, 0.6432], ["S", "4a", 0.0221, 0.0237, 0.6498], ["S", "4a", 0.0478, 0.7609, 1.0016], ["S", "4a", 0.0608, 0.4025, 0.4502], ["S", "4a", 0.0836, 0.7463, 0.309], ["S", "4a", 0.1023, 0.5817, 0.7313], ["S", "4a", 0.1636, 0.0113, 0.8003], ["S", "4a", 0.184, 0.2559, 0.8538], ["S", "4a", 0.1904, 0.9745, 0.493], ["S", "4a", 0.2355, 0.415, 0.0725], ["S", "4a", 0.2473, 0.2347, 0.6604]], "relaxed_in": "r²SCAN+rVV10", "starting_structure": "a measured one from the Crystallography Open Database"}, "notes_on_the_results": {"notes": ["Band gap (r²SCAN0): 3.18 eV, direct, at the zone-boundary point k = (0, 0.5, 0). The conduction bands are as low at a point near k = (0.22, 0.5, 0), to within 0.01 eV. r²SCAN+rVV10's own gap is 1.62 eV, and direct. Here k is in the reciprocal axes of the conventional cell."]}, "run_times": {"this_calculation": ["r²SCAN0 single point with band energies (68 atoms, 4 k-points, bands at 7 k-points): 20 min on 32 vCPUs (AMD EPYC)."]}}